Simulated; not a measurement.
{"formula": "C18H12B2O4", "space_group": "P2_12_12", "property": "orbital make-up of the electronic states", "method": {"name": "r²SCAN+rVV10, with Löwdin's projections of the states", "program": "our DFT code", "known_error": "In our tests on 61 crystals, our DFT code and VASP agreed within 0.05 eV on a centre and 1 point on a share nine times in ten, but another choice of orbitals often changes a share by 10 to 60% of itself, and typically moves a centre by 0.1 eV, or by 0.3 for an early metal's d and 0.7 for a metal's p."}, "notes": ["Our DFT code projects the states on free atoms' orbitals, made orthogonal by Löwdin's method, and our own script averages over energy, so counts and shares are approximate.", "A shell's centre is the mean energy of the middle 80% of its filled states, over all its element's atoms, and its marks are the means around their 10% and 90% points. Its count includes its share of the bonds, so a formally empty shell has one too.", "What a shell has below the lowest energy that is counted, as in the 2s bands of N, O and F, is left out, so its count can be short.", "Energies are from the valence-band top, and states are counted down to −12 eV. A shell may have gaps between its marks, so its centre is a mean and needn't be a level. Weight in a distant band can pull a mark far out, and the centre too.", "The shares of the highest filled and the lowest empty state are means over any states that are degenerate with them. Those within 0.3 eV can differ, since a flatter band nearby can outweigh that state.", "The rest of the states lies in shells that aren't named, such as most elements' outer s, or in no orbital, as between the atoms.", "The remaining notes are on the crystal's structure and ground state.", "In a crystal of molecules, the gap in r²SCAN+rVV10 was typically 35 to 45% narrower than by G₀W₀ in our tests."], "values": {"filled_shells": {"C 2p": {"electrons_per_atom": 2.8, "centre_eV": -4.67, "lower_mark_eV": -9.5, "upper_mark_eV": -0.8}, "H 1s": {"electrons_per_atom": 0.7, "centre_eV": -5.73, "lower_mark_eV": -9.7, "upper_mark_eV": -2.9}, "B 2p": {"electrons_per_atom": 1.3, "centre_eV": -5.43, "lower_mark_eV": -9.7, "upper_mark_eV": -1.6}, "O 2p": {"electrons_per_atom": 4.6, "centre_eV": -5.26, "lower_mark_eV": -9.5, "upper_mark_eV": -2.6}}, "shares_within_0.3_eV_of_the_valence_band_top_percent": {"C 2p": 82, "O 2p": 14, "B 2p": 3, "the rest": 1}, "shares_within_0.3_eV_of_the_conduction_band_bottom_percent": {"C 2p": 75, "B 2p": 15, "O 2p": 6, "the rest": 4}, "shares_of_the_highest_filled_state_percent": {"C 2p": 82, "O 2p": 15, "B 2p": 3, "the rest": 1}, "shares_of_the_lowest_empty_state_percent": {"C 2p": 75, "B 2p": 15, "O 2p": 6, "the rest": 4}}, "structure": {"cell": {"a": 4.698, "b": 21.446, "c": 6.894}, "sites": [["C", "2a", 0, 0, 0.0509], ["C", "2a", 0, 0, 0.6486], ["C", "4c", 0.0798, 0.7876, 0.2723], ["C", "4c", -0.0022, 0.1861, 0.4492], ["C", "4c", 0.0502, 0.1945, 0.0988], ["C", "4c", 0.1599, 0.6239, 0.71], ["C", "4c", 0.1822, 0.9607, 0.749], ["C", "4c", 0.1875, 0.9604, 0.9523], ["C", "4c", 0.2383, 0.65, 0.887], ["C", "4c", 0.2123, 0.1412, 0.462], ["H", "2a", 0, 0, 0.2082], ["H", "2a", 0, 0, 0.4916], ["H", "4c", 0.1143, 0.7994, 0.5792], ["H", "4c", -0.0144, 0.2141, 0.961], ["H", "4c", 0.246, 0.7528, 0.2696], ["H", "4c", 0.2271, 0.621, 0.4002], ["H", "4c", 0.1771, 0.4301, 0.3316], ["B", "4c", 0.0999, 0.4186, 0.9395], ["O", "4c", 0.0775, 0.6242, 0.0322], ["O", "4c", 0.0511, 0.4193, 0.7404]], "relaxed_in": "r²SCAN+rVV10", "starting_structure": "a measured one from the Crystallography Open Database"}, "ground_state": {"method": "r²SCAN+rVV10", "program": "our DFT code", "energy_above_hull_meV_per_atom": 252, "magnetic_order": "none"}, "notes_on_the_results": {"notes": ["The remaining notes are on the crystal's structure and ground state.", "Its volume ends 7% smaller than in the measured structure from which it began. The calculation leaves out thermal and zero-point expansion."]}, "run_times": {"this_property": ["Our DFT code, r²SCAN+rVV10 single point with density of states (72 atoms, 72 k-points, 288-point k-mesh for the density of states): 6.9 min on 16 vCPUs (Intel Xeon)."]}}